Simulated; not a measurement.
{"formula": "Cd4ZnS5", "space_group": "R3m", "property": "Bader charges", "method": {"name": "r²SCAN, with Bader's analysis of the density", "program": "our DFT code", "known_error": "In our tests on over 100 crystals, our DFT code's and VASP's mean charges of an element differed by 0.01 e in the median, and by about 0.3 e at most, in perchlorates, where our DFT code's match a calculation with all the electrons."}, "notes": ["A Bader charge is not an oxidation state: in a salt it's usually smaller, and in an alloy it also counts how the atoms share the space.", "Our own script averages the atoms' charges, and gives any maximum of the density on a bond between two like atoms of a non-metal or metalloid to those atoms.", "The remaining notes are on the crystal's structure and ground state.", "The gap in r²SCAN is typically 20 to 30% too narrow, by our tests."], "values": {"mean_charges_e": {"Cd": 0.93, "Zn": 0.98, "S": -0.94}, "mean_basin_volumes_Å3": {"Cd": 20.4, "Zn": 14.5, "S": 29.2}}, "structure": {"cell": {"a": 4.078, "c": 50.371}, "sites": [["Cd", "3a", 0, 0, 0], ["Cd", "3a", 0, 0, 0.1963], ["Cd", "3a", 0, 0, 0.4019], ["Cd", "3a", 0, 0, 0.5981], ["Zn", "3a", 0, 0, 0.7988], ["S", "3a", 0, 0, 0.0503], ["S", "3a", 0, 0, 0.2465], ["S", "3a", 0, 0, 0.4524], ["S", "3a", 0, 0, 0.6484], ["S", "3a", 0, 0, 0.8449]], "relaxed_in": "r²SCAN", "starting_structure": "a calculated one from the Alexandria database"}, "ground_state": {"method": "r²SCAN", "program": "our DFT code", "energy_above_hull_meV_per_atom": 24, "magnetic_order": "none"}, "run_times": {"this_property": ["Our DFT code, r²SCAN single point with Bader charges (10 atoms, 196 k-points): 16 s on 4 vCPUs (AMD EPYC)."]}}